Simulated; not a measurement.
{"formula": "Tl5PuTe4", "space_group": "C2/m", "property": "magnetic ground state among collinear orders", "method": {"name": "r²SCAN+rVV10", "program": "dft", "known_error": "On compounds of Ce, Yb and the actinides in our tests, it told rightly whether a magnet has a net moment or is an antiferromagnet in 29 of 41, and gave moments to 30 of 43 that have no magnetic order."}, "notes": ["The moments are spins alone, and a site's is that within a sphere whose radius is about 0.4 of its atom's shortest bond.", "A label such as Te1 counts that element's sites, in the structure's order.", "The values with spin–orbit coupling rest on a further run, with no atom moved and the spins started along c. All the others leave it out. A small change in an actinide's spin doesn't show that the coupling matters little.", "A partly filled 5f shell has several states in r²SCAN, and a calculation can end in one that is up to 0.1 eV per atom above the lowest, with another gap and another ranking of the magnetic orders.", "The moments on plutonium are the spins alone, without the orbital moment, which opposes the spin and is usually as large or larger. The real moments on plutonium, and their order, may be quite different, or they may vanish. With five 5f electrons plutonium's real moment is about 1 μB at most, and with six it is zero, so a larger spin here doesn't mean a larger real moment.", "The ground state's band edges weren't searched for again with spin–orbit coupling, so its gap with that may be too wide. The ground state's two gaps alone don't show whether spin–orbit coupling has inverted the bands.", "With moments on an open 5f shell, the gap in r²SCAN+rVV10 was typically one to two thirds of HSE06's in our tests, both without spin–orbit coupling, which may narrow them.", "With spin–orbit coupling a gap in r²SCAN+rVV10 is usually too narrow, unless the bands are inverted, so it needn't be nearer the real one than the gap without."], "caution": "Some of these results are doubtful; see the notes after them.", "structure": {"cell": {"a": 18.15, "b": 4.688, "c": 8.865, "beta": 112.91}, "sites": [["Tl", "2a", 0, 0, 0], ["Tl", "4i", 0.2687, 0, 0.3796], ["Tl", "4i", 0.3617, 0, 1.0018], ["Pu", "2c", 0, 0, 0.5], ["Te", "4i", 0.1677, 0, 0.786], ["Te", "4i", 0.4432, 0, 0.672]], "relaxed_in": "r²SCAN+rVV10", "starting_structure": "a calculated one from the Alexandria database"}, "values": {"magnetic_order": "antiferromagnetic", "kind_of_order_is_decided_in_this_method": true, "net_moment_μB_per_formula_unit": 0.0, "site_moments_μB": {"Pu": [4.99, -4.99], "Te1": [0.03, -0.03]}, "with_spin_orbit": {"sizes_of_spin_moments_μB": {"Pu": 4.79}}, "without_it_on_the_same_k_points": {"sizes_of_spin_moments_μB": {"Pu": 4.98}}, "list_of_orders": [{"order": "the ground state's order (spins opposed in all of the Pu–Pu pairs at 4.69 Å, all at 8.86 Å and half at 9.37 Å)", "energy_meV_per_magnetic_atom": -5.6}, {"order": "spins opposed in none of the Pu–Pu pairs at 4.69 Å, none at 8.86 Å and all at 9.37 Å", "energy_meV_per_magnetic_atom": -0.7}, {"order": "spins opposed in none of the Pu–Pu pairs at 4.69 Å, all at 8.86 Å and all at 9.37 Å", "energy_meV_per_magnetic_atom": -0.6}, {"order": "parallel spins", "energy_meV_per_magnetic_atom": 0}]}, "ground_state": {"method": "r²SCAN+rVV10", "program": "dft", "energy_above_hull_meV_per_atom": 33}, "notes_on_the_results": {"notes": ["By their coarse meshes of k-points, the list's energies can be several meV off.", "Spins are opposed in all of the Pu–Pu pairs at 4.69 Å. The spins form alternating (1 1 −1) layers, 4.1 Å apart.", "This is the lowest state found from 11 collinear starts. The list's distances and energies, per Pu, are from rougher runs with fewer k-points, on the structure relaxed from parallel spins. With the full k-points, and relaxed only where that promised a gain, this state lies 5.5 meV per Pu below parallel spins. Relaxing this order promised next to no gain, so its structure is the one to which the parallel start relaxed. The list leaves out further states, from +0.4 up."]}}